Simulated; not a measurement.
{"series": "Permittivity and gap: rutile TiO₂ with n times 2 Al for Ti and 1 Mo for Ti, in the lowest arrangement found, stress-free", "what_changes": "the share", "about": "These values are gathered from the members' own records, and the series may have further members that aren't given here. A pair of members is compared in the methods that have both. The methods disagree on it if two put it in opposite orders, each by more than any stated margin, and it's otherwise too close to tell if one is within that margin. Signs are counted likewise. A percentage is null where the mean size is within the margin. Agreement between methods doesn't show that they're right.", "quantities": [{"quantity": "1000 over the mean static permittivity", "methods_and_checks": [{"for": ["n = 0"], "about": "DFT in VASP at 0 K, in small ordered cells, from structures that the learned potential PET-MAD proposed. Each functional has its own relaxations. A ferroelectric cell's permittivity is that of one frozen domain. So a dopant or strain that makes it more polar can lower it here, and yet raise it at room temperature, by bringing the Curie point nearer. No such permittivity has a check against measurements. Of the checks against measurements that bear on such cells, r²SCAN+rVV10 passed 1 and missed 2, as the members' records say. Undoped rutile TiO₂ is much too soft here. Its permittivity in r²SCAN+rVV10 is about 270 along a and 440 along c, against a measured 90 and 167 at room temperature, and 115 and 251 at 4 K (Samara and Peercy). So it probably turns polar too readily with strain or dopants. In PBEsol even the stress-free crystal distorts, by its vibration at (½, ½, ¼), which the real one doesn't."}, {"for": ["n = 1 in 16 formula units, Ti₁₃Al₂MoO₃₂", "n = 1 in 8 formula units, Ti₅Al₂MoO₁₆"], "about": "DFT in VASP at 0 K, in small ordered cells, from structures that the learned potential PET-MAD proposed. Each functional has its own relaxations. A ferroelectric cell's permittivity is that of one frozen domain. So a dopant or strain that makes it more polar can lower it here, and yet raise it at room temperature, by bringing the Curie point nearer. No such permittivity has a check against measurements. Of the checks against measurements that bear on such cells, r²SCAN+rVV10 passed 1 and missed 3, as the members' records say. It missed the check of changes with doping and alloying. A doped cell is one arrangement in one shape of cell, either of which can decide the sign of a change. Undoped rutile TiO₂ is much too soft here. Its permittivity in r²SCAN+rVV10 is about 270 along a and 440 along c, against a measured 90 and 167 at room temperature, and 115 and 251 at 4 K (Samara and Peercy). So it probably turns polar too readily with strain or dopants. In PBEsol even the stress-free crystal distorts, by its vibration at (½, ½, ¼), which the real one doesn't."}], "members": [{"member": "n = 0", "note": "Its own record lists a doubt.", "r²SCAN+rVV10": 3.1, "PBEsol": 2.1, "LDA": 4.1}, {"member": "n = 1 in 16 formula units, Ti₁₃Al₂MoO₃₂", "note": "By formal charges, its ions' shifts give a polarisation in µC/cm² of 6.3 in r²SCAN+rVV10, 7.3 in PBEsol and 3.8 in the LDA. Its own record lists a doubt.", "r²SCAN+rVV10": 5.0, "PBEsol": 4.0, "LDA": 5.8}, {"member": "n = 1 in 8 formula units, Ti₅Al₂MoO₁₆", "note": "As the cell repeats, its added Al and Mo atoms form an endless network of sites under 4.7 Å apart, with the arrangement that is lowest in r²SCAN+rVV10. As the cell repeats, its added Al and Mo atoms form endless rows of sites under 4.7 Å apart, with the arrangement that is lowest in PBEsol and the LDA. By formal charges, its ions' shifts give a polarisation in µC/cm² of 6.4 in r²SCAN+rVV10, 10.2 in PBEsol and 7.7 in the LDA. The rutile cell ends in another form in r²SCAN+rVV10 than in PBEsol and the LDA, so their values are for different structures, in which some distances differ by about 1.7 Å or more, even at one volume. Its own record lists a doubt.", "r²SCAN+rVV10": 27.2, "PBEsol": 9.4, "LDA": 10.2}], "agreement": {"margin": 0.3, "all methods": {"on_each_member's_sign": {"agree": 3, "disagree": 0}, "on_each_pair's_order": {"agree": 3, "disagree": 0}}, "PBEsol against r²SCAN+rVV10": {"on_each_member's_sign": {"agree": 3, "disagree": 0}, "on_each_pair's_order": {"agree": 3, "disagree": 0}, "mean_difference": -6.6, "mean_absolute_difference_as_percent_of_the_mean_size": 56.1, "mean_absolute_difference_in_changes_between_members_as_percent_of_their_mean_size": 69.7}, "LDA against r²SCAN+rVV10": {"on_each_member's_sign": {"agree": 3, "disagree": 0}, "on_each_pair's_order": {"agree": 3, "disagree": 0}, "mean_difference": -5.07, "mean_absolute_difference_as_percent_of_the_mean_size": 53.3, "mean_absolute_difference_in_changes_between_members_as_percent_of_their_mean_size": 74.7}}}, {"quantity": "the permittivity between fields of ±1 MV/cm along the most polarisable axis", "methods_and_checks": [{"for": ["n = 0"], "about": "DFT in VASP at 0 K, in small ordered cells, from structures that the learned potential PET-MAD proposed. Each functional has its own relaxations. Of the checks against measurements that bear on such cells, r²SCAN+rVV10 passed none and missed 1, as the members' records say."}, {"for": ["n = 1 in 16 formula units, Ti₁₃Al₂MoO₃₂", "n = 1 in 8 formula units, Ti₅Al₂MoO₁₆"], "about": "DFT in VASP at 0 K, in small ordered cells, from structures that the learned potential PET-MAD proposed. Each functional has its own relaxations. Of the checks against measurements that bear on such cells, r²SCAN+rVV10 passed none and missed 1, as the members' records say. A doped cell is one arrangement in one shape of cell, either of which can decide the sign of a change."}], "members": [{"member": "n = 0", "note": "Its own record lists a doubt.", "r²SCAN+rVV10": 304.0, "PBEsol": 415.0, "LDA": 272.0}, {"member": "n = 1 in 16 formula units, Ti₁₃Al₂MoO₃₂", "note": "Its own record lists a doubt.", "r²SCAN+rVV10": 171.0, "PBEsol": 233.0, "LDA": 168.0}, {"member": "n = 1 in 8 formula units, Ti₅Al₂MoO₁₆", "note": "As the cell repeats, its added Al and Mo atoms form an endless network of sites under 4.7 Å apart, with the arrangement that is lowest in r²SCAN+rVV10. As the cell repeats, its added Al and Mo atoms form endless rows of sites under 4.7 Å apart, with the arrangement that is lowest in PBEsol and the LDA. The rutile cell ends in another form in r²SCAN+rVV10 than in PBEsol and the LDA, so their values are for different structures, in which some distances differ by about 1.7 Å or more, even at one volume. Its own record lists a doubt.", "r²SCAN+rVV10": 44.9, "PBEsol": 106.0, "LDA": 102.0}], "agreement": {"margin": 8.2, "all methods": {"on_each_member's_sign": {"agree": 3, "disagree": 0}, "on_each_pair's_order": {"agree": 3, "disagree": 0}}, "PBEsol against r²SCAN+rVV10": {"on_each_member's_sign": {"agree": 3, "disagree": 0}, "on_each_pair's_order": {"agree": 3, "disagree": 0}, "mean_difference": 78.0, "mean_absolute_difference_as_percent_of_the_mean_size": 45.0, "mean_absolute_difference_in_changes_between_members_as_percent_of_their_mean_size": 19.3}, "LDA against r²SCAN+rVV10": {"on_each_member's_sign": {"agree": 3, "disagree": 0}, "on_each_pair's_order": {"agree": 3, "disagree": 0}, "mean_difference": 7.37, "mean_absolute_difference_as_percent_of_the_mean_size": 17.7, "mean_absolute_difference_in_changes_between_members_as_percent_of_their_mean_size": 34.4}}}, {"quantity": "the gap, in eV", "methods_and_checks": [{"for": ["n = 0"], "about": "DFT in VASP at 0 K, in small ordered cells, from structures that the learned potential PET-MAD proposed. Each functional has its own relaxations, but for the hybrids and any G₀W₀, which are on the r²SCAN+rVV10 structures. Of the checks against measurements that bear on such cells, HSE06 passed 1 and missed none, as the members' records say."}, {"for": ["n = 1 in 16 formula units, Ti₁₃Al₂MoO₃₂", "n = 1 in 8 formula units, Ti₅Al₂MoO₁₆"], "about": "DFT in VASP at 0 K, in small ordered cells, from structures that the learned potential PET-MAD proposed. Each functional has its own relaxations, but for the hybrids and any G₀W₀, which are on the r²SCAN+rVV10 structures. Of the checks against measurements that bear on such cells, HSE06 passed 1 and missed none, as the members' records say. A doped cell is one arrangement in one shape of cell, either of which can decide the sign of a change."}], "members": [{"member": "n = 0", "note": "Its own record lists a doubt.", "r²SCAN+rVV10": 2.21, "PBEsol": 1.87, "LDA": 1.84, "HSE06": 3.4, "dielectric-dependent hybrid": 3.0, "G₀W₀": 3.56}, {"member": "n = 1 in 16 formula units, Ti₁₃Al₂MoO₃₂", "note": "Its own record lists a doubt.", "r²SCAN+rVV10": 2.02, "PBEsol": 1.73, "LDA": 1.65, "HSE06": 3.04, "dielectric-dependent hybrid": 2.87}, {"member": "n = 1 in 8 formula units, Ti₅Al₂MoO₁₆", "note": "As the cell repeats, its added Al and Mo atoms form an endless network of sites under 4.7 Å apart, with the arrangement that is lowest in r²SCAN+rVV10. As the cell repeats, its added Al and Mo atoms form endless rows of sites under 4.7 Å apart, with the arrangement that is lowest in PBEsol and the LDA. The rutile cell ends in another form in r²SCAN+rVV10 than in PBEsol and the LDA, so their values are for different structures, in which some distances differ by about 1.7 Å or more, even at one volume. Its own record lists a doubt.", "r²SCAN+rVV10": 1.95, "PBEsol": 1.52, "LDA": 1.42, "HSE06": 2.94, "dielectric-dependent hybrid": 2.95}], "agreement": {"margin": 0.02, "all methods": {"on_each_member's_sign": {"agree": 3, "disagree": 0}, "on_each_pair's_order": {"agree": 2, "disagree": 1}}, "PBEsol against r²SCAN+rVV10": {"on_each_member's_sign": {"agree": 3, "disagree": 0}, "on_each_pair's_order": {"agree": 3, "disagree": 0}, "mean_difference": -0.353, "mean_absolute_difference_as_percent_of_the_mean_size": 17.2, "mean_absolute_difference_in_changes_between_members_as_percent_of_their_mean_size": 53.8}, "LDA against r²SCAN+rVV10": {"on_each_member's_sign": {"agree": 3, "disagree": 0}, "on_each_pair's_order": {"agree": 3, "disagree": 0}, "mean_difference": -0.423, "mean_absolute_difference_as_percent_of_the_mean_size": 20.6, "mean_absolute_difference_in_changes_between_members_as_percent_of_their_mean_size": 61.5}, "HSE06 against r²SCAN+rVV10": {"on_each_member's_sign": {"agree": 3, "disagree": 0}, "on_each_pair's_order": {"agree": 3, "disagree": 0}, "mean_difference": 1.07, "mean_absolute_difference_as_percent_of_the_mean_size": 51.8, "mean_absolute_difference_in_changes_between_members_as_percent_of_their_mean_size": 76.9}, "dielectric-dependent hybrid against r²SCAN+rVV10": {"on_each_member's_sign": {"agree": 3, "disagree": 0}, "on_each_pair's_order": {"agree": 2, "disagree": 1}, "mean_difference": 0.88, "mean_absolute_difference_as_percent_of_the_mean_size": 42.7, "mean_absolute_difference_in_changes_between_members_as_percent_of_their_mean_size": 80.8}}}]}